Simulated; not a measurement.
{"formula": "CaBr2", "space_group": "Pnnm", "property": "relaxed structure and ground state", "method": {"name": "LDA", "program": "dft", "in_general": "The crystal is relaxed with density functional theory in a plane-wave PAW code, using LDA, the local density approximation, with spin. DFT starts from a learned potential's guess (PET-MAD or PET-OMat) where that lies near the starting structure, and from the starting structure too where the guess goes far. A few collinear magnetic orders are tried wherever a moment survives, and the relaxation keeps the starting symmetry unless such an order lowers it. All this is at 0 K, for perfectly ordered crystals, without zero-point energy, spin–orbit coupling, a Hubbard U or long-range dispersion forces.", "caveats": ["Its PAW files were made for PBE, and in tests two programs' LDA formation energies typically differed by 0.01 eV per atom, and by 0.02 in oxides."]}, "structure": {"cell": {"a": 6.344, "b": 6.753, "c": 4.207}, "sites": [["Ca", "2a", 0, 0, 0], ["Br", "4g", 0.2522, 0.3468, 0]], "relaxed_in": "LDA", "starting_structure": "a measured one from the Crystallography Open Database", "before_relaxation": {"space_group": "Pnnm", "cell": {"a": 6.584, "b": 6.871, "c": 4.342}, "sites": [["Ca", "2a", 0, 0, 0], ["Br", "4g", 0.275, 0.325, 0]]}}, "values": {"volume_Å3_per_atom": 30.04, "density_g_per_cm3": 3.68, "formation_energy_eV_per_atom": -2.058, "band_gap_eV": 4.27, "least_direct_gap_eV": 4.27, "magnetic_order": "none"}, "measured": ["Measured at an unlisted temperature: a = 6.584 Å, b = 6.871 Å and c = 4.342 Å (Brackett et al., Journal of Inorganic and Nuclear Chemistry 25, 1295, 1963; COD 4031227). The relaxed volume is 8.2% smaller. In the measured cell, the relaxed fractional coordinates put every atom within 0.22 Å of its measured place."], "notes_on_the_results": {"notes": ["Relaxed CaBr₂: space group Pnnm, 6 atoms in the primitive cell, 30.04 Å³ per atom, 3.68 g/cm³", "Neighbours: Ca has 6 Br (4 at 2.82 and 2 at 2.84 Å) [CaBr₆ octahedron, angles 84 to 96°]. Br has 3 Ca (2 at 2.82 and 1 at 2.84 Å).", "Formation energy: −2.058 eV per atom, from fcc Ca (space group Fm-3m) and solid Br₂ (space group Cmce).", "Magnetism: no moments survive from a start with parallel spins.", "Band gap (LDA): 4.27 eV, direct, at Γ."]}, "run_times": {"this_calculation": ["LDA single point, 2 runs (6 atoms): 6 s (54 k-points, spin-polarised) and 8 s (224 k-points) on 4 vCPUs (Intel Xeon).", "LDA relaxation (6 atoms, 54 k-points, 5 steps): 7 s on 4 vCPUs (Intel Xeon).", "LDA single point with band energies, 2 runs (6 atoms, 54 k-points): 5 s (bands at 14 k-points) and 10 s (bands at 93 k-points) on 4 vCPUs (Intel Xeon).", "Together these used 2.4 vCPU-minutes."]}}